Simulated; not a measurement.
{"material": "amorphous Y₆₅Zr₃₅ oxide", "family": "amorphous high-κ oxides", "design": {"base": "Zr", "second": "Y", "second_percent": 65, "third": null, "third_percent": 0, "fourth": null, "fourth_percent": 0, "nitrogen": 0}, "nominal_atomic_percent": {"O": 62.62, "Y": 24.3, "Zr": 13.08}, "method": "One cell of this glass, which learned potentials quenched from the melt and DFT then relaxed. One cell's values scatter about the glass's. Springs kept the hot anions from pairing. So fast a quench leaves more disorder than a real glass has, and the composition may really crystallise or unmix. VASP then calculated the cells in r²SCAN+rVV10 at one k-point, without spin. A cell counts as relaxed if no force is over 0.15 eV/Å. A learned potential proposes how the ions follow a strain or a field, and directions in which it slides are pinned. That can leave one cell's modulus a fifth too high. The moduli are Voigt's averages, an upper bound. Neighbours are counted within 1.32 times the cation's usual distance to its three nearest anions, and their means are over the cations. The mean bond length averages each kind of bond's median. The formation energy is from the elements' crystals and molecules, whose runs had their own cutoff and k-meshes, with no correction. The electrons' responses are plain r²SCAN's. The spectrum is of independent electrons on a finer mesh, with the empty bands raised by HSE06's shift. Tauc's line is fitted where α is 30,000 to 200,000 per cm, and no gap is given where it ends well below the cells' lowest transitions. The index is at 633 nm, from ε∞ in a finite field, with that spectrum's dispersion.", "check_against_measurements": {"summary": "Against measurements on dense films and bulk glasses of oxides and oxynitrides, this method's mean error, and its root-mean-square error in a change, were: density 1% low and 5% (45 cases); Young's modulus 18% low and 21% (29 cases); index 1% high and 3% (34 cases); dielectric constant κ 3% low and 37% (76 cases); Tauc gap 13% low and 23% (31 cases, and 1 with no value). Over amorphous materials of all sorts, they were 1% high and 2% for 50 bond lengths, and 1% high and 13% for 53 coordination numbers. No formation energy or thermal conductivity was compared.", "properties": {"density": {"bar": "met", "least_change_taken_as_resolved": "12%"}, "Young's modulus": {"bar": "missed, with an error in a change of 21% (23% among films), against a bar of 11% and 64% for predicting no change", "least_change_taken_as_resolved": "26%"}, "refractive index": {"bar": "missed, with an error in a change of 4.1% among films, against a bar of 3.5% and 19% for predicting no change", "least_change_taken_as_resolved": "7%"}, "dielectric constant κ": {"bar": "missed, with an error in a change of 37% (45% among films), against a bar of 15% and 90% for predicting no change", "least_change_taken_as_resolved": "57%"}, "Tauc gap": {"bar": "missed, with an error in a change of 23%, against a bar of 9% and 39% for predicting no change", "least_change_taken_as_resolved": "26%"}, "mean bond length": {"bar": "missed, with an error in a change of 2.7% among films, against a bar of 2% and 22% for predicting no change", "least_change_taken_as_resolved": "4%"}, "mean coordination number": {"bar": "missed, with an error in a change of 13% (15% among films), against a bar of 10% and 69% for predicting no change", "least_change_taken_as_resolved": "17%"}}}, "known_limit": "In the comparison with measurements, five of nine films with much La or Zr had a calculated κ of 1.6 to 1.8 times the measured one, though two of LaLuO₃ had a third too little. So a rise in κ that comes from adding either may not be real.", "atoms_in_the_cell": {"O": 62, "Y": 24, "Zr": 13}, "density_g_per_cm3": 5.33, "youngs_modulus_gpa": 115.484, "mean_coordination": 6.297, "mean_bond_length_angstrom": 2.229, "formation_energy_ev_per_atom": -3.789, "static_dielectric_constant": 20.902, "refractive_index": 2.067, "tauc_gap_ev": 5.367, "bulk_modulus_gpa": 121.842, "shear_modulus_gpa": 43.026, "electronic_dielectric_constant": 4.14, "hse06_gap_between_levels_at_gamma_ev": 5.092, "failures": [], "structure_from_the_learned_potential": {"cubic_cell_side_angstrom": 11.042, "positions_angstrom": {"O": [[10.605, 4.687, 3.323], [9.056, 10.456, 2.02], [10.093, 0.362, 4.821], [1.742, 1.232, 7.576], [8.676, 2.881, 4.169], [6.258, 7.63, 5.346], [4.727, 9.01, 10.79], [5.802, 5.203, 7.577], [2.347, 5.863, 3.352], [1.759, 9.592, 8.853], [5.651, 9.635, 2.503], [0.641, 0.063, 2.219], [10.623, 3.225, 6.289], [9.093, 5.321, 0.942], [1.055, 9.242, 5.71], [3.949, 7.052, 8.788], [9.402, 7.668, 8.544], [2.455, 4.327, 8.472], [2.115, 0.437, 5.137], [1.12, 7.132, 7.64], [7.589, 2.785, 9.712], [0.673, 5.397, 5.602], [2.438, 3.092, 5.692], [5.62, 1.497, 3.698], [1.823, 9.106, 0.547], [10.767, 3.364, 9.308], [10.226, 10.669, 10.324], [4.579, 10.662, 8.631], [10.283, 2.149, 0.794], [7.569, 2.236, 6.762], [10.328, 0.405, 7.399], [1.884, 1.324, 10.566], [5.068, 4.411, 0.064], [3.271, 6.584, 0.383], [0.058, 6.062, 10.064], [7.234, 7.943, 10.514], [5.066, 2.914, 5.733], [3.023, 8.685, 3.703], [9.751, 8.026, 0.689], [8.181, 7.783, 2.923], [4.557, 0.234, 5.888], [9.102, 9.191, 6.378], [9.294, 6.646, 4.831], [3.829, 8.574, 6.215], [2.095, 3.855, 0.801], [3.675, 5.809, 5.991], [3.237, 3.176, 3.151], [4.788, 2.892, 8.439], [7.378, 4.861, 5.243], [4.19, 1.375, 0.374], [6.901, 10.7, 11.003], [3.276, 0.318, 2.918], [0.705, 2.304, 3.695], [5.477, 6.804, 1.871], [6.442, 8.085, 8.014], [7.478, 5.422, 9.779], [7.41, 10.585, 4.964], [7.339, 10.901, 8.165], [9.004, 5.105, 7.342], [0.08, 8.649, 3.088], [6.182, 4.306, 2.826], [7.519, 1.992, 1.475]], "Y": [[10.994, 4.139, 0.244], [3.453, 3.107, 10.157], [9.761, 1.506, 2.828], [0.345, 4.968, 7.877], [10.09, 6.687, 2.597], [0.291, 1.305, 9.199], [1.993, 7.366, 9.75], [2.025, 1.763, 1.729], [9.256, 9.347, 4.197], [7.425, 8.976, 1.33], [5.66, 0.701, 1.703], [3.817, 8.297, 1.684], [2.021, 7.21, 5.391], [3.131, 10.585, 10.336], [3.854, 4.97, 1.903], [5.407, 9.636, 4.69], [2.821, 10.359, 7.014], [8.159, 7.224, 6.764], [6.748, 6.352, 3.67], [5.362, 6.549, 10.379], [8.51, 1.091, 10.772], [10.921, 9.012, 7.661], [7.194, 4.001, 0.636], [5.658, 1.255, 7.456]], "Zr": [[3.813, 4.065, 7.002], [7.413, 4.068, 8.129], [10.873, 9.733, 0.937], [9.51, 4.576, 5.169], [3.713, 1.699, 4.533], [6.702, 3.093, 4.377], [1.473, 4.216, 4.121], [6.225, 9.582, 9.373], [9.053, 6.753, 10.256], [8.514, 0.283, 6.5], [4.905, 7.11, 7.032], [0.529, 1.53, 5.914], [1.615, 10.062, 3.755]]}}, "structure_relaxed_by_dft": {"cubic_cell_side_angstrom": 11.034, "positions_angstrom": {"O": [[10.608, 4.674, 3.3], [9.057, 10.45, 2.017], [10.073, 0.371, 4.823], [1.746, 1.227, 7.576], [8.676, 2.883, 4.164], [6.253, 7.619, 5.339], [4.723, 9.0, 10.776], [5.782, 5.188, 7.565], [2.324, 5.879, 3.336], [1.766, 9.574, 8.851], [5.643, 9.62, 2.496], [0.635, 0.078, 2.23], [10.593, 3.206, 6.309], [9.077, 5.321, 0.94], [1.041, 9.24, 5.703], [3.952, 7.048, 8.776], [9.408, 7.647, 8.533], [2.442, 4.338, 8.47], [2.117, 0.432, 5.133], [1.119, 7.134, 7.624], [7.581, 2.77, 9.695], [0.654, 5.374, 5.602], [2.413, 3.076, 5.694], [5.624, 1.497, 3.698], [1.833, 9.121, 0.568], [10.74, 3.372, 9.304], [10.233, 10.654, 10.314], [4.575, 10.66, 8.625], [10.29, 2.141, 0.782], [7.549, 2.244, 6.732], [10.329, 0.393, 7.396], [1.891, 1.337, 10.543], [5.065, 4.401, 0.064], [3.268, 6.576, 0.38], [0.065, 6.058, 10.065], [7.239, 7.936, 10.5], [5.044, 2.913, 5.734], [3.042, 8.683, 3.711], [9.749, 8.022, 0.685], [8.191, 7.786, 2.922], [4.55, 0.234, 5.888], [9.093, 9.187, 6.374], [9.299, 6.639, 4.814], [3.819, 8.566, 6.214], [2.089, 3.857, 0.807], [3.658, 5.799, 5.976], [3.233, 3.184, 3.153], [4.778, 2.884, 8.433], [7.381, 4.865, 5.245], [4.175, 1.387, 0.397], [6.888, 10.69, 10.998], [3.277, 0.312, 2.912], [0.71, 2.3, 3.701], [5.486, 6.797, 1.856], [6.438, 8.07, 8.003], [7.47, 5.413, 9.764], [7.394, 10.566, 4.968], [7.347, 10.905, 8.172], [8.994, 5.098, 7.332], [0.089, 8.646, 3.076], [6.173, 4.297, 2.83], [7.53, 1.982, 1.472]], "Y": [[10.983, 4.142, 0.253], [3.443, 3.11, 10.149], [9.751, 1.509, 2.819], [0.327, 4.977, 7.879], [10.105, 6.685, 2.594], [0.285, 1.317, 9.193], [1.999, 7.352, 9.733], [2.025, 1.764, 1.722], [9.254, 9.343, 4.201], [7.426, 8.972, 1.331], [5.658, 0.7, 1.709], [3.813, 8.29, 1.682], [1.999, 7.205, 5.397], [3.132, 10.578, 10.329], [3.858, 4.968, 1.903], [5.38, 9.62, 4.679], [2.821, 10.347, 7.011], [8.156, 7.218, 6.755], [6.757, 6.345, 3.659], [5.357, 6.54, 10.369], [8.499, 1.077, 10.75], [10.904, 9.025, 7.669], [7.187, 3.99, 0.638], [5.654, 1.247, 7.453]], "Zr": [[3.799, 4.059, 6.999], [7.401, 4.061, 8.122], [10.868, 9.726, 0.949], [9.515, 4.561, 5.168], [3.712, 1.698, 4.526], [6.702, 3.092, 4.402], [1.477, 4.216, 4.109], [6.226, 9.574, 9.358], [9.042, 6.742, 10.254], [8.513, 0.298, 6.482], [4.9, 7.096, 7.014], [0.539, 1.539, 5.909], [1.624, 10.051, 3.746]]}}, "run_times": ["melt and quench on the learned potential PET-MAD-S 1.6 (with VASP's single points, to correct its pressure), 6 runs (99 atoms): 5,133 to 18,135 s each on 4 vCPUs (AMD EPYC, Intel Xeon).", "r²SCAN+rVV10 relaxation in VASP, 6 runs (99 atoms): 388 to 713 s each on 16 vCPUs (AMD EPYC, Intel Xeon).", "r²SCAN response to a field in VASP, 4 runs (99 atoms): 1,704 to 3,500 s each on 16 vCPUs (AMD EPYC, Intel Xeon).", "r²SCAN+rVV10 force constants in VASP, 4 runs (99 atoms): 581 to 774 s each on 16 vCPUs (AMD EPYC, Intel Xeon).", "r²SCAN+rVV10 elastic constants in VASP, 6 runs (99 atoms): 817 to 1,104 s each on 16 vCPUs (AMD EPYC, Intel Xeon).", "HSE06 levels in VASP, 4 runs (99 atoms): 223 to 623 s each on 16 vCPUs (AMD EPYC, Intel Xeon).", "r²SCAN optical spectrum in VASP, 4 runs (99 atoms): 487 to 1,360 s each on 16 vCPUs (AMD EPYC, Intel Xeon)."]}